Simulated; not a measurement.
{"property": "capture of carriers at a defect's level", "host": "α-quartz SiO₂", "formula": "SiO2", "space_group": "P3_221", "defect": "F on a site of O next to a vacancy of Si", "symbol": "F_O–v_Si", "level": "(0/-1)", "series": ["Capture at the levels of F_O–v_Si in α-quartz SiO₂", "Capture at the (0/-1) level of F_O in α-quartz SiO₂, alone and with a neighbouring defect", "Capture at the (0/-1) level of v_Si in α-quartz SiO₂, alone and with a neighbouring defect"], "method": "Every value is calculated by DFT, and not measured, in our plane-wave PAW DFT code. Each is under its method's name: the screened hybrid HSE06; DD-r²SCAN, which is r²SCAN with a share of 1/ε∞ = 0.417 of unscreened exact exchange; the middle-range hybrid HISS; or plain r²SCAN, whose gap is too narrow. The cell has 144 sites, on r²SCAN's lattice, with one mean-value k-point and smooth cutoffs centred on 510 eV (HSE06 and HISS) and 570 eV (DD-r²SCAN and r²SCAN). Each charge's start came from a search of many sites, shapes and spins in r²SCAN and HSE06, on an earlier build. HSE06 relaxed those starts. To find two states that a downhill path joins, one charge's structure is then given the other charge and relaxed. Each method relaxed both states at those spins, and followed each along the line through the minima, with closed shells kept unpolarised. Lower electronic states were searched for at both minima's structures, and not at the other points. The points take a looser SCF tolerance than the default, which moved a test's energy by under 0.2 meV. Where the carrier leaves its orbital on the defect, the difference of the two curves is extended as a straight line. Levels have Kumagai and Oba's correction (Phys. Rev. B 89, 195205), and count from that method's own band edges. The ions beyond the cell are added, as a second vibration that a point charge displaces, to the relaxation energies, Huang–Rhys factors, light, barriers and cross-sections. Cross-sections follow Alkauskas, Yan and Van de Walle (Phys. Rev. B 90, 075202), on each method's anharmonic curves. All take HSE06's electron–phonon coupling with the bands within 26 meV of the edge, uncorrected for the cell's charge, and a point charge's Sommerfeld factor at HSE06's harmonic mean mass. That analysis is by our own code. There is no spin–orbit coupling, dispersion term, vibrational entropy or narrowing of the gap by vibrations.", "lab_check": {"result": "This kind missed most of the marks that were set before it was compared with measurements. Only its levels passed. The figures are HSE06's, mostly for Si, Ge and GaN, and no gate oxide or silicon nitride was checked.", "levels": "Passed in HSE06 and DD-r²SCAN, and missed in the other two. 55 of 57 were found, and missed by 0.13 eV on average (10% of the gap), and by up to 0.67. DD-r²SCAN's missed by 0.13, HISS's by 0.18 and r²SCAN's by 0.28. Differences within a host missed by 0.14 eV, which is 90% of their mean size, though those over 0.2 eV had the right sign in 93% of pairs. The only three in oxides (Ga₂O₃ and ZnO) were all about 0.4 eV too shallow (34 to 71% of their depth). HSE06's gaps of GaN and AlN are 8% too narrow, and the other hybrids' 5 to 16% too wide. Oxides' gaps may be further off.", "relaxation_energies": "Missed. 20 were too large by 0.17 eV on average (53% of the measured mean), as an offset and not a factor, and the other hybrids' were larger still. In GaN about 0.07 eV of that comes from how the measured ones are defined. Changes within a host were good to 28%, and those over 0.1 eV had the right sign in 96% of pairs. Ten phonon energies were 37% too low, largely as they leave out the ions beyond the cell.", "light": "Missed. All 16 energies were too low, by 0.45 eV on average (17%; DD-r²SCAN's missed by 12% and HISS's by 11%) and by up to 1.3 in ZnO, though changes over 0.2 eV within a host all had the right sign. Ten widths in GaN were within 11% on average, but their order was unreliable.", "cross_sections": "Missed badly. 30 of 44 got a value. The 16 that release under three times their relaxation energy were off by a median factor of 10, and by up to 10⁵. The other 14 were off by a median factor of about 6,000, and by up to 10¹⁰ or more, nearly all too low, as were all 7 at attractive centres.", "barriers": "Missed. The cross-sections' own had a value for only 11, which missed by 0.02 eV on average, or as much as their size. Of the 16 classical barriers on the curves, 8 were under 0.1 eV, and the rest were 0.12 to 2.3 eV. So a high barrier or a small cross-section here doesn't show that the real capture is slow."}, "known_error": "A random sample, of 69 levels of 25 defects, was repeated in HSE06 in a cell about twice as large, at one k-point. In gaps over 2 eV the levels moved by 0.3% of the gap on average, the relaxation energies by 1.5% of their mean and the barriers by 5% of theirs. In narrower gaps those were 1.3%, 7% and 27%, the last mostly in a few cases. Cross-sections typically moved under twofold, but at worst by over 10⁵ (in Ge). By the later, fuller set of those repeats, about one in nine distances between the minima, and one in seven Huang–Rhys factors, moved by 10% or more. Searching 26 crossings in all coordinates changed their barriers by about 20% of their mean, and lowered 5 by over 0.1 eV. In a small cell, VASP's HSE06 repeated 172 sums of the two relaxation energies to 0.3% of their mean in the wider gaps, and to 0.5% in the narrower. In one more it ended in another electronic state, and was 55% higher. A barrier that rests on an extended curve is rough. Searching 61 defects again, with three times the random moves, found a lower state at 7 of their 183 stable charges (4%).", "definitions": "Q is the mass-weighted distance along the straight line from the higher charge's minimum (x = 0) to the lower's (x = 1). A charge's relaxation energy is its energy at the other's structure above its own minimum. Its phonon energy is from the cell's curvature along Q about that minimum, and its Huang–Rhys factor counts the phonons in its relaxation. A barrier on the curves is the least classical energy at which the two states meet, with the carrier at its band's edge. Tunnelling or a crossing off the line can make a real activation energy far lower, and a repulsive centre's field adds to it. Marcus's is (released − λ)²/4λ, for the mean relaxation energy λ, where the two are within twofold. A capture is inverted if it releases more than the final charge's relaxation energy. Light's energies are vertical ones, between the level and that band's edge. They're given where they lie in the gap and both charges keep the carrier on the defect, and don't show that it glows. A width is at half height, for a Gaussian. It takes one vibration along the line for all those in the cell, and so is narrower than they would give wherever soft and stiff ones both take part. A cross-section is for direct capture by many phonons alone, into one final structure, and is the coefficient over √(3kT/m), with the density-of-states mass. It leaves out capture through excited or hydrogen-like states, other vibrations, Auger capture and light, so a real one can be far larger. The carrier is taken to be in its band, though many oxides trap holes by themselves. A host's atom between the sites, with an empty site beside it, has sometimes just swung aside by about 1 Å, with its bonds whole. A small v is a vacancy.", "notes_with_values_in_HSE06_unless_they_name_another_method": ["Some of these results are doubtful; see the notes after them."], "band_gap_eV": {"HSE06": 7.82, "DD-r²SCAN": 10.58, "HISS": 8.97, "r²SCAN": 6.61}, "level_above_valence_band_eV": {"HSE06": 3.65, "DD-r²SCAN": 5.65, "HISS": 4.46, "r²SCAN": 2.8}, "distance_between_the_minima_u½Å": {"HSE06": 7.07, "DD-r²SCAN": 7.35, "HISS": 7.21, "r²SCAN": 7.04}, "longest_move_of_an_atom_Å": {"HSE06": 1.17, "DD-r²SCAN": 1.21, "HISS": 1.19, "r²SCAN": 1.15}, "part_of_each_relaxation_energy_from_ions_beyond_the_cell_eV": 0.33, "states": [{"charge": 0, "net_spin_μB": 1, "structure_in_HSE06": "One F lies 0.39 Å from a 2-fold site of O, with 1 Si at 1.57 Å. A 4-fold site of Si is empty, 2.00 Å from the F. Of the host's other atoms, these have drawn together: O–O from 2.65 to 1.44 Å.", "relaxation_energy_eV": {"HSE06": 2.69, "DD-r²SCAN": 3.43, "HISS": 3.27, "r²SCAN": 2.17}, "phonon_energy_meV": {"HSE06": 29, "DD-r²SCAN": 30, "HISS": 30, "r²SCAN": 28}, "Huang_Rhys_factor": {"HSE06": 84.0, "DD-r²SCAN": 110.0, "HISS": 100.0, "r²SCAN": 67.0}}, {"charge": -1, "net_spin_μB": 0, "structure_in_HSE06": "One O lies between the sites, with 2 Si at 1.60 to 1.82 Å. One F lies 0.35 Å from a 2-fold site of O, with 1 Si at 1.57 Å. A 2-fold site of O is empty, 1.43 Å from the O and 2.97 Å from the F. A 4-fold site of Si is empty, 2.87 Å from the O and 1.96 Å from the F. The two empty sites are 1.61 Å apart. Those two atoms are 3.62 Å apart. Of the host's other atoms, these have drawn together: O–O from 2.65 to 1.45 Å and Si–Si from 3.06 to 2.48 Å.", "relaxation_energy_eV": {"HSE06": 1.44, "DD-r²SCAN": 1.46, "HISS": 1.46, "r²SCAN": 1.33}, "phonon_energy_meV": {"HSE06": 54, "DD-r²SCAN": 56, "HISS": 55, "r²SCAN": 51}, "Huang_Rhys_factor": {"HSE06": 23.0, "DD-r²SCAN": 23.0, "HISS": 23.0, "r²SCAN": 22.0}}], "electron_capture": {"reaction": "F_O–v_Si(0) + e⁻ → F_O–v_Si(-1)", "centre": "neutral", "energy_released_eV": {"HSE06": 4.18, "DD-r²SCAN": 4.93, "HISS": 4.51, "r²SCAN": 3.81}, "barrier_on_the_curves_eV": {"HSE06": "not found, as too few points count", "DD-r²SCAN": "not found, as too few points count", "HISS": "not found, as too few points count", "r²SCAN": "not found, as too few points count"}, "Marcus's_barrier_eV": {"HSE06": 0.54, "r²SCAN": 0.6}, "emitted_light_eV": {"HSE06": 2.73, "DD-r²SCAN": 3.47, "HISS": 3.05, "r²SCAN": 2.47}, "its_width_at_0_K_eV": {"HSE06": 0.51, "DD-r²SCAN": 0.51, "HISS": 0.51, "r²SCAN": 0.51}, "absorbed_light_that_frees_the_carrier_eV": {"HSE06": 6.87, "DD-r²SCAN": 8.36, "HISS": 7.78, "r²SCAN": 5.97}, "no_cross_section": "The curves give none."}, "hole_capture": {"reaction": "F_O–v_Si(-1) + h⁺ → F_O–v_Si(0)", "centre": "attractive", "energy_released_eV": {"HSE06": 3.65, "DD-r²SCAN": 5.65, "HISS": 4.46, "r²SCAN": 2.8}, "barrier_rests_on_an_extended_curve_in": "HSE06, DD-r²SCAN, HISS and r²SCAN", "barrier_on_the_curves_eV": {"r²SCAN": 0.06}, "Marcus's_barrier_eV": {"HSE06": 0.3, "r²SCAN": 0.16}, "emitted_light_eV": {"HSE06": 0.95, "DD-r²SCAN": 2.22, "HISS": 1.19, "r²SCAN": 0.63}, "its_width_at_0_K_eV": {"DD-r²SCAN": 0.55}, "absorbed_light_that_frees_the_carrier_eV": {"HSE06": 5.09, "DD-r²SCAN": 7.11, "HISS": 5.93, "r²SCAN": 4.13}, "doubts_on_the_cross_section": "A value over 1.0e-14 cm² passes what s-wave scattering allows at 300 K, so it only shows that the capture is very fast.", "direct_multiphonon_cross_section_at_300_K_cm²": {"HSE06": 2.4e-13, "DD-r²SCAN": 1.1e-21, "HISS": 5e-15, "r²SCAN": 9.1e-13}, "its_range_among_the_hybrids_in_decades": 8.3, "in_HSE06": {"coupling_eV_per_u½Å": 0.014, "coupling_taken_at": "F_O–v_Si(0)", "Sommerfeld_factor_at_300_K": 63.0, "coefficient_at_300_K_cm³_per_s": 1.3e-06, "cross_section_cm²": {"150 K": 4.1e-13, "450 K": 1.9e-13}, "its_activation_energy_near_300_K_eV": -0.02}}, "agreement_between_methods": {"the_level_lies": {"in the gap's lower half": "HSE06, HISS and r²SCAN", "in the gap's upper half": "DD-r²SCAN"}, "the_electron's_capture_is": {"inverted": "HSE06, DD-r²SCAN, HISS and r²SCAN"}, "the_hole's_capture_is": {"inverted": "HSE06, DD-r²SCAN, HISS and r²SCAN"}, "range_of_λ_among_the_hybrids_as_percent_of_its_mean": 16}, "atoms_in_HSE06": {"orbital_that_takes_the_carrier": "By Löwdin's projections at x = 0.5 and one k-point, which can make like atoms differ, it has 79% on O3 (mostly p) and 12% on O4 (mostly p), and 1% on the half of the atoms that is furthest from the defect.", "bonds_and_near_distances_that_change_most_Å_from_0_to_-1": ["Si3–O3 3.289 → 1.819", "O1–O3 2.827 → 3.978", "O2–O3 2.974 → 4.020", "Si3–Si2 3.049 → 2.484", "O3–F1 3.158 → 3.616", "Si3–O4 1.619 → 1.742", "Si3–O7 1.605 → 1.722", "Si3–O5 1.608 → 1.688", "Si3–O6 1.612 → 1.663"], "shortest_distances_between_a_vacancy's_neighbours_Å": ["O–O 1.44 → 1.45 (2.65 in the perfect crystal)", "O–F 2.66 → 2.62 (2.64 in the perfect crystal)", "O–F 3.25 → 3.19 (2.62 in the perfect crystal)", "O–F 3.16 → 3.62 (2.65 in the perfect crystal)", "O–O 2.83 → 3.98 (2.62 in the perfect crystal)", "O–O 2.97 → 4.02 (2.62 in the perfect crystal)"], "columns": "atom | place at x = 0, in Å from the defect's middle | move to x = 1, in Å | moments at x = 0 and 1, in μB | Bader charges likewise", "nearest_atoms": ["F1 | -0.59 0.36 -0.72 | -0.01 -0.06 0.03 | 0.00 0.00 | -0.87 -0.87", "O1 | 1.18 0.56 1.26 | 0.00 0.04 -0.04 | 0.01 0.00 | -0.79 -0.79", "Si1 | -2.02 -0.10 -1.18 | -0.01 -0.03 0.01 | 0.00 0.00 | 3.36 3.36", "O2 | 2.28 -0.19 0.70 | -0.04 -0.02 -0.03 | 0.00 0.00 | -0.86 -0.87", "O3 | 0.00 -2.00 1.29 | -0.76 -0.86 -0.23 | 0.86 0.00 | -0.86 -1.64", "Si2 | -0.94 -2.42 2.58 | -0.27 -0.23 0.01 | 0.04 0.00 | 3.33 3.31", "O4 | -1.88 -3.55 1.92 | -0.41 -0.31 0.54 | 0.05 0.00 | -1.65 -1.66", "O5 | -0.42 -4.83 0.10 | -0.11 -0.20 -0.12 | 0.00 0.00 | -1.67 -1.66", "Si3 | -1.90 -4.63 0.70 | 0.11 0.28 0.15 | 0.01 0.00 | 3.35 3.33", "O6 | -2.87 -4.09 -0.46 | 0.00 0.27 0.17 | 0.00 0.00 | -1.67 -1.67", "O7 | -2.43 -6.02 1.29 | -0.01 0.12 -0.11 | 0.00 0.00 | -1.68 -1.66"]}, "curves_in_HSE06": {"columns": "x | Q in u½Å | the cell's energy in eV above its own minimum, of F_O–v_Si(0) | of F_O–v_Si(-1). Brackets mark a point that the curve leaves out, as one charge's electrons are changing their state there or before it, and a dash one that wasn't obtained.", "points": ["-0.64 | -4.49 | 2.621 | (5.050)", "-0.48 | -3.39 | 1.418 | 3.487", "-0.33 | -2.31 | 0.622 | 2.375", "-0.17 | -1.22 | 0.164 | 1.615", "0.00 | 0.00 | 0.000 | 1.110", "0.10 | 0.71 | 0.048 | 0.950", "0.20 | 1.41 | 0.183 | 0.856", "0.30 | 2.12 | 0.389 | 0.803", "0.40 | 2.83 | 0.653 | 0.761", "0.50 | 3.53 | 0.960 | 0.703", "0.60 | 4.24 | 1.292 | 0.607", "0.70 | 4.95 | 1.631 | 0.461", "0.80 | 5.65 | 1.956 | 0.276", "0.90 | 6.36 | (2.218) | 0.093", "1.00 | 7.07 | (2.361) | 0.000", "1.13 | 8.01 | (2.837) | 0.339", "1.17 | 8.27 | (3.138) | 0.625", "1.23 | 8.72 | (3.988) | 1.462", "1.29 | 9.11 | – | 2.682"]}, "host_crystal": {"primitive_cell_Å": ["4.9192 0.0000 0.0000", "-2.4596 4.2602 0.0000", "0.0000 0.0000 5.4160"], "supercell_matrix": [[-2, 1, 0], [-2, -3, 0], [2, 1, 2]], "nearest_image_Å": 13, "means_over_directions_in_r²SCAN": {"optical_permittivity": 2.4, "static_permittivity": 4.5, "mean_longitudinal_optical_phonon_meV": 124}, "masses_of_one_band_and_valley_in_HSE06": {"electron": {"density_of_states": 0.49, "harmonic_mean": 0.49}, "hole": {"density_of_states": 4.2, "harmonic_mean": 3.0}}}, "notes_on_the_results": {"notes_with_values_in_HSE06_unless_they_name_another_method": ["In HSE06, HISS and r²SCAN the carrier changes its orbital on the defect between the minima. The curves keep to one orbital, so barriers beyond that change are less sure.", "In HSE06, DD-r²SCAN, HISS and r²SCAN an atom moves by over 0.6 Å, so one straight vibration describes the change only roughly.", "A level that involves a strongly relaxed state can depend on the cell. "]}, "run_times": ["HSE06 relaxation and search for lower electronic states in our DFT code, 3 runs (143 atoms): 24 to 44 s each on one H100.", "HSE06 in our DFT code: both charges' relaxations, the points of both curves, and the searches for lower electronic states (143 atoms): 259 s on one H100.", "HSE06 relaxation of the perfect supercell, and band edges in the primitive cell, in our DFT code (144 atoms): 15 s on one H200.", "HSE06 electron–phonon couplings with the band edges in our DFT code (143 atoms): 116 s on one H100.", "DD-r²SCAN in our DFT code: both charges' relaxations, the points of both curves, and the searches for lower electronic states (143 atoms): 303 s on one H100.", "DD-r²SCAN relaxation of the perfect supercell, and band edges in the primitive cell, in our DFT code (144 atoms): 16 s on one H200.", "HISS in our DFT code: both charges' relaxations, the points of both curves, and the searches for lower electronic states (143 atoms): 278 s on one H100.", "HISS relaxation of the perfect supercell, and band edges in the primitive cell, in our DFT code (144 atoms): 24 s on one H200.", "r²SCAN in our DFT code: both charges' relaxations, the points of both curves, and the searches for lower electronic states (143 atoms): 924 s on 32 vCPUs (Intel Xeon 6975P-C).", "r²SCAN relaxation of the perfect supercell, and band edges in the primitive cell, in our DFT code (144 atoms): 10 s on 32 vCPUs (AMD EPYC)."]}